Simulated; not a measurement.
{"formula": "Rh2TiSn", "space_group": "I4/mmm", "property": "relaxed structure and ground state", "method": {"name": "revPBE", "program": "dft", "in_general": "The crystal is relaxed with density functional theory in a plane-wave PAW code, using revPBE, a GGA functional, with spin. DFT starts from a learned potential's guess (PET-MAD or PET-OMat) where that lies near the starting structure, and from the starting structure too where the guess goes far. A few collinear magnetic orders are tried wherever a moment survives, and the relaxation keeps the starting symmetry unless such an order lowers it. All this is at 0 K, for perfectly ordered crystals, without zero-point energy, spin–orbit coupling, a Hubbard U or long-range dispersion forces."}, "values": {"volume_Å3_per_atom": 16.09, "density_g_per_cm3": 9.61, "formation_energy_eV_per_atom": -0.702, "band_gap_eV": 0.0, "magnetic_order": "none"}, "structure": {"cell": {"a": 4.169, "c": 7.405}, "sites": [["Rh", "4d", 0, 0.5, 0.25], ["Ti", "2a", 0, 0, 0], ["Sn", "2b", 0, 0, 0.5]], "relaxed_in": "revPBE", "starting_structure": "a calculated one from the Open Quantum Materials Database", "before_relaxation": {"space_group": "I4/mmm", "cell": {"a": 4.146, "c": 7.364}, "sites": [["Rh", "4d", 0, 0.5, 0.25], ["Ti", "2a", 0, 0, 0], ["Sn", "2b", 0, 0, 0.5]]}}, "notes_on_the_results": {"notes": ["Relaxed Rh₂TiSn: space group I4/mmm, 4 atoms in the primitive cell, 16.09 Å³ per atom, 9.61 g/cm³", "Neighbours: Rh has 4 Ti at 2.79 Å, 4 Sn at 2.79 Å and 4 Rh at 2.95 Å [cuboctahedron]. Ti has 8 Rh at 2.79 Å and 4 Sn at 2.95 Å [cuboctahedron]. Sn has 8 Rh at 2.79 Å and 4 Ti at 2.95 Å [cuboctahedron].", "Formation energy: −0.702 eV per atom, from fcc Rh (space group Fm-3m), hcp Ti (space group P6_3/mmc) and grey Sn (space group Fd-3m).", "Magnetism: no moments. No lower state came from starting with parallel or opposed spins.", "Band gap (revPBE): none, so it is a metal. The density of states at the Fermi level, averaged over about 0.1 eV, is 0.53 per eV per atom."]}, "run_times": {"this_calculation": ["The learned potential PET-MAD, first guess at the structure, which DFT may not use (4 atoms): 10 s on 4 vCPUs (Intel Xeon).", "revPBE single point, 8 runs: from 5 s (4 atoms, 600 k-points, light settings) to 16 s (8 atoms, 300 k-points, spin-polarised, light settings) on 4 vCPUs (Intel Xeon), summing to 67 s.", "revPBE relaxation, 2 runs (4 atoms): 9 s (600 k-points, 5 steps) and 19 s (3,456 k-points, 4 steps) on 4 vCPUs (Intel Xeon).", "revPBE single point with band energies (4 atoms, 800 k-points, bands at 301 k-points): 8 s on 4 vCPUs (Intel Xeon).", "Together these used 7.5 vCPU-minutes."]}}